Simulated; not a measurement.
{"formula": "LiPaBr6", "space_group": "C2/m", "property": "band gap", "method": {"name": "HSE06, without phonons or spin–orbit coupling, but for the values that name the coupling", "program": "dft", "known_error": "In our three tests on gaps that end in an empty f level, HSE06 without spin–orbit coupling lay 0 to 1.1 eV above the measured optical gap."}, "notes": ["HSE06's band edges were sought on its k-mesh, at points where the ground state's bands lie at or near their edges, and where its own levels pointed to a narrower gap. So a place that symmetry doesn't fix is usually taken from those bands, and is only rough.", "The change that spin–orbit coupling makes to the gap is from HSE06 made self-consistent with it.", "Coordinates of k are in the reciprocal axes of the conventional cell.", "The remaining notes are on the crystal's structure and ground state.", "Few compounds of Pa have been made, so a missing competing phase is likelier than usual."], "structure": {"cell": {"a": 6.762, "b": 11.655, "c": 6.746, "beta": 109.85}, "sites": [["Li", "2a", 0, 0, 0], ["Pa", "2d", 0, 0.5, 0.5], ["Br", "4i", 0.2551, 0, 0.7418], ["Br", "8j", 0.2495, 0.1619, 0.2464]], "relaxed_in": "r²SCAN+rVV10", "starting_structure": "a calculated one from the Alexandria database"}, "values": {"band_gap_eV": 3.32, "gap_type": "indirect, but nearly direct", "valence_top_at": "near k = (0.6, 0, −0.59)", "conduction_bottom_at": "zone-boundary point k = (0, 1, 0.5)", "least_direct_gap_eV": 3.33, "least_direct_gap_at": "near k = (0.6, 0, −0.59)", "band_gap_with_spin_orbit_eV": 3.1, "least_direct_gap_with_spin_orbit_eV": 3.12}, "ground_state": {"method": "r²SCAN+rVV10", "program": "dft", "energy_above_hull_meV_per_atom": 0, "band_gap_eV": 2.15, "band_gap_with_spin_orbit_eV": 1.97, "magnetic_order": "none"}, "run_times": {"this_property": ["HSE06 single point with band energies, 2 runs (8 atoms): 32 s (20 k-points, bands at 3 k-points) and 67 s (36 k-points, bands at 4 k-points) on 16 vCPUs (Intel Xeon).", "HSE06+SOC single point with band energies (8 atoms, 20 k-points, bands at 3 k-points): 2.9 min on 16 vCPUs (Intel Xeon).", "Together these used 72 vCPU-minutes."]}}